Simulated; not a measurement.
{"material": "amorphous Fe₆₂Co₂₆Zr₁₂", "nominal_atomic_percent": {"Co": 26.0, "Fe": 62.0, "Zr": 12.0}, "how_its_cells_were_made": "The learned potential PET-OMat-S 1.0 cooled 4 melts of about 100 atoms (starting temperature 1700 to 1900 K) at 14 to 40 K/ps, with its pressure corrected to DFT's, to 45% of their starting temperature, and then to 300 K in a few ps. VASP, in r²SCAN at one k-point, with collinear spin from a ferromagnetic start, then relaxed each glass's atoms and volume at 0 K. So fast a quench leaves more disorder than a real glass has, and the composition may really crystallise or unmix.", "cell": "Number 3 of 4. One cell's values scatter about the glass's.", "atoms_in_the_cell": {"Co": 26, "Fe": 62, "Zr": 12}, "structure": {"method": "A learned potential's quench, relaxed in r²SCAN by VASP.", "cubic_cell_side_angstrom": 10.916, "positions_angstrom": {"Co": [[2.05, 4.24, 0.68], [2.81, 1.79, 0.0], [0.86, 8.62, 8.33], [3.91, 1.13, 9.04], [5.65, 6.04, 10.9], [8.89, 4.09, 5.21], [6.07, 1.12, 5.44], [9.99, 1.41, 1.94], [6.4, 4.8, 8.87], [10.44, 8.85, 6.15], [3.94, 7.07, 6.56], [9.58, 5.21, 3.27], [1.36, 1.21, 3.99], [9.83, 6.82, 1.27], [6.98, 8.04, 1.25], [1.92, 2.7, 5.7], [10.25, 1.13, 8.41], [2.19, 8.87, 6.5], [7.79, 9.73, 10.71], [6.88, 9.42, 8.44], [2.24, 3.94, 3.57], [4.67, 4.43, 3.95], [10.6, 8.69, 10.54], [3.14, 5.03, 5.66], [10.03, 7.08, 7.98], [3.77, 3.02, 1.99]], "Fe": [[8.87, 4.8, 9.37], [4.9, 10.63, 3.88], [7.19, 3.83, 0.02], [3.93, 2.21, 4.27], [5.96, 10.3, 1.54], [9.64, 9.63, 8.6], [10.14, 4.94, 7.17], [2.17, 8.49, 10.41], [7.99, 0.56, 9.08], [7.85, 5.58, 1.42], [0.58, 1.9, 10.54], [2.26, 6.72, 8.22], [6.3, 8.71, 3.5], [10.63, 3.0, 3.66], [6.26, 2.29, 9.46], [8.99, 2.34, 10.19], [10.56, 2.43, 6.25], [5.86, 4.06, 1.97], [0.88, 5.44, 2.37], [9.85, 0.1, 10.71], [9.3, 6.56, 5.44], [5.9, 7.2, 8.07], [1.59, 4.47, 7.26], [5.79, 6.43, 2.35], [1.41, 10.71, 9.32], [0.57, 0.03, 6.62], [0.92, 6.89, 6.15], [8.6, 8.91, 4.69], [8.23, 7.19, 3.16], [5.63, 5.2, 6.33], [7.82, 5.74, 7.2], [5.42, 8.41, 10.44], [10.74, 7.33, 3.73], [4.67, 6.69, 4.32], [1.74, 1.88, 7.99], [8.11, 3.22, 2.62], [5.99, 1.76, 2.93], [10.15, 0.25, 4.18], [7.19, 5.28, 4.04], [6.13, 9.56, 5.98], [0.48, 4.86, 4.98], [2.4, 3.79, 9.39], [4.01, 8.79, 5.02], [3.51, 0.63, 2.28], [6.42, 3.3, 4.98], [8.18, 8.21, 7.06], [3.57, 5.52, 1.97], [1.4, 2.34, 1.94], [2.29, 6.71, 4.01], [7.48, 10.85, 3.72], [1.11, 7.77, 1.68], [3.28, 6.28, 10.6], [4.2, 5.45, 8.49], [4.51, 3.91, 10.59], [7.65, 1.17, 0.93], [8.42, 1.94, 4.59], [5.84, 10.84, 10.02], [10.79, 3.42, 8.85], [5.15, 1.66, 0.58], [5.86, 0.59, 7.68], [6.73, 7.22, 5.42], [3.69, 10.42, 0.01]], "Zr": [[9.24, 9.42, 2.03], [8.15, 7.27, 9.87], [3.82, 8.45, 2.02], [3.95, 9.24, 8.39], [3.39, 0.34, 6.17], [0.51, 6.1, 10.04], [4.46, 3.04, 7.25], [7.93, 2.91, 7.45], [1.21, 10.53, 1.23], [8.52, 0.02, 6.44], [10.11, 3.97, 0.9], [1.49, 9.49, 4.14]]}}, "density": {"method": "The volume that VASP's r²SCAN gave after the learned potential's quench.", "known_error": "Against 31 measured amorphous metals it was 3% high on average, and its root-mean-square error in a change was 9%.", "g_per_cm3": 7.77}}